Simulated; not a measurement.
{"formula": "Ag2Ga2TeS3", "space_group": "C2", "property": "surface energy and band edges", "of": {"face": "(0 0 1)", "terminations": ["Ag, with Te at 0.68 Å beneath it as cut", "S, with Ga at 0.52 Å beneath it as cut"]}, "method": {"name": "r²SCAN on a slab, with HSE06 for the band edges that are marked so", "program": "dft", "known_error": "In our tests on ten faces, ionisation energies were on average 0.4 eV off in HSE06 and 0.8 in r²SCAN, and up to 1.1 and 1.7 too low (MgO), and seven faces' affinities 0.3 and 0.4 eV off on average, and up to 0.9 and 1.2; the surface energy is untested."}, "notes": ["The cut breaks 8.5 Ag–S (2.55 to 2.59 Å) and 2.8 Ga–Te (2.59 Å) bonds per nm², for the two new faces together.", "The slab's two sides differ, so its energy and stress are their means, and any pair of numbers is in the order of the terminations.", "The slab is bare and stoichiometric. A learned potential (PET-OMat) chose its cut and starting positions, from which r²SCAN relaxed it, with its middle held. A reconstruction may have been missed.", "The values leave out spin–orbit coupling.", "The remaining notes are on the crystal's structure and ground state.", "r²SCAN puts Cu's and Ag's filled d levels too high, so such a compound's gap is typically 0.6 to 1.1 eV too narrow, and can close."], "caution": "Some of these results are doubtful; see the notes after them.", "values": {"mean_surface_energy_J_per_m2": 0.35, "ionisation_energy_eV": [5.48, 6.03], "electron_affinity_eV": [4.14, 4.7], "ionisation_energy_hse06_eV": [5.85, 6.43], "electron_affinity_hse06_eV": [3.94, 4.51], "mean_tensile_surface_stress_averaged_over_directions_N_per_m": 0.2, "outer_atoms_move_out_from_slab_middle_A": [{"Ag": -0.87}, {"S": -0.08}]}, "structure": {"cell": {"a": 12.124, "b": 5.797, "c": 6.044, "beta": 117.53}, "sites": [["Ag", "4c", 0.143, 0, 0.8735], ["Ga", "4c", 0.1292, 0.4557, 0.3928], ["Te", "2a", 0, 0.703, 0], ["S", "2b", 0, 0.2462, 0.5], ["S", "4c", 0.2492, 0.7123, 0.7033]], "relaxed_in": "r²SCAN", "starting_structure": "a calculated one, made by putting other elements into a structure from the Materials Project or the Crystallography Open Database and relaxing it with the learned potential PET-OMat", "slab": {"atoms": 32, "thickness_A": 21.4, "surface_cell": {"a": 5.8, "b": 6.72, "gamma": 64.4}}}, "ground_state": {"method": "r²SCAN", "program": "dft", "energy_above_hull_meV_per_atom": 25, "magnetic_order": "none"}, "notes_on_the_results": {"notes": ["Relaxing moves Ag atoms by up to 1.2 Å, so the values are of a face that has rearranged, and may no longer end as it was cut."]}, "run_times": {"this_property": ["The learned potential PET-OMat, first guess at the structure, which DFT may not use (8 atoms): 7 s on 4 vCPUs (Intel Xeon).", "The learned potential PET-OMat, screening and relaxations of candidate slabs, 4 runs (at most 128 atoms): from 44 s (1 face) to 7.8 min (15 faces) on 16 vCPUs (AMD EPYC), summing to 11 min.", "r²SCAN single point, 10 runs (cell with vacuum): from 19 s to 34 s (both of those: 32 atoms, 12 k-points) on 16 vCPUs (AMD EPYC), summing to 4.3 min.", "r²SCAN single point, 6 runs: from 12 s (8 atoms, 54 k-points) to 29 s (24 atoms, 6 k-points, cell with vacuum) on 4 vCPUs (AMD EPYC), summing to 2.0 min.", "r²SCAN relaxation in a fixed cell, 4 runs (9 k-points, cell with vacuum): from 21 s (24 atoms, 5 steps) to 46 s (32 atoms, 5 steps) on 16 vCPUs (AMD EPYC), summing to 2.2 min.", "r²SCAN single point with band energies, 2 runs (32 atoms, 12 k-points, bands at 29 k-points, cell with vacuum): 64 to 71 s each on 16 vCPUs (AMD EPYC).", "r²SCAN single point with band energies, 2 runs (8 atoms, bands at 1 k-point): 12 s (48 k-points) and 14 s (75 k-points) on 4 vCPUs (AMD EPYC).", "HSE06 single point with band energies (8 atoms, 75 k-points, bands at 3 k-points): 38 s on 16 vCPUs (AMD EPYC).", "HSE06 single point, 2 runs (24 atoms, 6 k-points, cell with vacuum): 5.2 to 6.9 min each on 16 vCPUs (AMD EPYC).", "Together these used 8.8 vCPU-hours.", "These runs were for 6 cuts of its faces together."]}}